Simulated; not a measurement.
{"material": "amorphous Pr₀.₉Sr₀.₁O₁.₄₅ on GaN", "family": "amorphous insulators on GaN and silicon carbide", "design": {"channel": "GaN", "host": "Pr", "guest": "Sr", "share": 0.1, "nitrogen": 0}, "what": "one periodic stack of partly crystallised Pr₀.₉Sr₀.₁O₁.₄₅ and GaN(0001), with two interfaces", "formula": "Ga120Pr36Sr4H18N120O67", "method": "Quenched from the melt with the learned potential PET-MAD, and partly relaxed in r²SCAN (our DFT code) with the channel's inner planes held. The barriers use this stack's line-up, HSE06 edges for the channel, and dielectric-dependent PBE0 edges for the vibrating glass. The channel is two mirrored halves, whose backs are capped with hydrogen and face each other across a gap.", "check_against_measurements": {"summary": "Barriers for holes were compared with 18 photoemission values from three groups, mostly of simple oxides on GaN. A change of insulator within one group's values was 0.63 eV off, against 1.03 eV for predicting no change, but among the metal oxides alone it was hardly better than predicting no change. Barriers for electrons failed the same check (1.6 eV off, no better than no change), and oxynitrides, the interface's own dipole and the other properties are unchecked.", "properties": {"barrier for holes": {"bar": "missed, with an error in a change of 0.63 eV, where 0.5 was allowed and predicting no change gives 1.03", "least_change_taken_as_resolved": "0.65 eV"}}, "failed": {"barrier for electrons": "an error in a change of 1.63 eV, against a bar of 0.50 and 1.60 for predicting no change"}}, "known_limit": "Against 12 measured cases on GaN and SiC, ten of this method's conduction edges were within about 0.8 eV, as often high as low. MgO's was about 3 eV too low, and that of an oxide of Al and Ti 1.5 eV too high. So a change in the barrier for electrons between insulators was no better than predicting none. Where our DFT code holds a lanthanide's 4f shell in the core, it uses pslibrary's PAW files with an added f projector. That projector was set by agreement with VASP, so a repeat in VASP isn't wholly independent.", "caveats": ["The learned potential treated Pr as La. DFT has Pr with its 4f shell in the core, so the edges leave out any 4f levels.", "By our own rule, a cell is partly crystallised if its cations' strongest Bragg peak is over half a perfect crystal's. Glassy ones have 0.15 to 0.4 of it, and some lie between.", "The hybrid's gaps of these glasses can miss those of real films by about 2 eV either way. Silica's is 9.9 eV against a measured 8.9 (Afanas'ev and Stesmans, 2000), and MgO's barriers on GaN are 2.3 eV for holes and 0.1 for electrons, against a measured 1.2 and 2.8 (Supardan and colleagues, 2019)."], "caution": "Some of these results are doubtful; see the notes after them.", "quench_ps": 13.8, "partly_crystallised": true, "strongest_bragg_peak_of_the_cations": 0.585, "barriers_ev": {"electrons": 1.766, "holes": -0.019}, "r2scan_gap_at_one_k_point_ev": 1.637, "largest_force_left_ev_angstrom": 0.817, "structure_from_learned_potential": {"lattice_angstrom": [[9.567, 5.524, 0.0], [-9.567, 5.524, 0.0], [0.0, 0.0, 49.53]], "sites_fractional": [["Ga", 0.9975, 0.5004, 0.5691], ["Ga", 0.1663, 0.8309, 0.5525], ["Ga", 0.0087, 0.0068, 0.5658], ["Ga", 0.1681, 0.3333, 0.5669], ["Ga", 0.3366, 0.6656, 0.5585], ["Ga", 0.3371, 0.1707, 0.5654], ["Ga", 0.506, 0.4999, 0.569], ["Ga", 0.6697, 0.8338, 0.5683], ["Ga", 0.488, 0.9886, 0.5674], ["Ga", 0.6681, 0.3326, 0.5687], ["Ga", 0.8427, 0.6745, 0.5676], ["Ga", 0.837, 0.1663, 0.5697], ["N", 0.1668, 0.6624, 0.5527], ["N", 0.3335, 0.001, 0.5515], ["N", 0.1722, 0.1721, 0.5524], ["N", 0.3383, 0.4995, 0.5538], ["N", 0.5031, 0.8331, 0.553], ["N", 0.505, 0.3356, 0.554], ["N", 0.6709, 0.6679, 0.555], ["N", 0.8365, 0.0008, 0.5547], ["N", 0.663, 0.1596, 0.5562], ["N", 0.8341, 0.5017, 0.5545], ["N", 0.0021, 0.8373, 0.5513], ["N", 0.0, 0.3351, 0.5549], ["Ga", 0.1648, 0.6615, 0.5116], ["Ga", 0.3381, 0.005, 0.512], ["Ga", 0.1672, 0.1672, 0.5136], ["Ga", 0.3343, 0.4967, 0.5135], ["Ga", 0.5033, 0.8359, 0.5132], ["Ga", 0.502, 0.3347, 0.5145], ["Ga", 0.6667, 0.6665, 0.515], ["Ga", 0.8334, 0.0008, 0.5148], ["Ga", 0.6675, 0.1668, 0.5154], ["Ga", 0.8328, 0.4999, 0.5149], ["Ga", 0.995, 0.8336, 0.512], ["Ga", 0.9993, 0.3326, 0.515], ["N", 0.0, 0.5, 0.5011], ["N", 0.1667, 0.8333, 0.5011], ["N", 0.0, 0.0, 0.5011], ["N", 0.1667, 0.3333, 0.5011], ["N", 0.3333, 0.6667, 0.5011], ["N", 0.3333, 0.1667, 0.5011], ["N", 0.5, 0.5, 0.5011], ["N", 0.6667, 0.8333, 0.5011], ["N", 0.5, 0.0, 0.5011], ["N", 0.6667, 0.3333, 0.5011], ["N", 0.8333, 0.6667, 0.5011], ["N", 0.8333, 0.1667, 0.5011], ["Ga", 0.0, 0.5, 0.4616], ["Ga", 0.1667, 0.8333, 0.4616], ["Ga", 0.0, 0.0, 0.4616], ["Ga", 0.1667, 0.3333, 0.4616], ["Ga", 0.3333, 0.6667, 0.4616], ["Ga", 0.3333, 0.1667, 0.4616], ["Ga", 0.5, 0.5, 0.4616], ["Ga", 0.6667, 0.8333, 0.4616], ["Ga", 0.5, 0.0, 0.4616], ["Ga", 0.6667, 0.3333, 0.4616], ["Ga", 0.8333, 0.6667, 0.4616], ["Ga", 0.8333, 0.1667, 0.4616], ["N", 0.1667, 0.6667, 0.4487], ["N", 0.3333, 1.0, 0.4487], ["N", 0.1667, 0.1667, 0.4487], ["N", 0.3333, 0.5, 0.4487], ["N", 0.5, 0.8333, 0.4487], ["N", 0.5, 0.3333, 0.4487], ["N", 0.6667, 0.6667, 0.4487], ["N", 0.8333, 1.0, 0.4487], ["N", 0.6667, 0.1667, 0.4487], ["N", 0.8333, 0.5, 0.4487], ["N", 0.0, 0.8333, 0.4487], ["N", 1.0, 0.3333, 0.4487], ["Ga", 0.1667, 0.6667, 0.4092], ["Ga", 0.3333, 1.0, 0.4092], ["Ga", 0.1667, 0.1667, 0.4092], ["Ga", 0.3333, 0.5, 0.4092], ["Ga", 0.5, 0.8333, 0.4092], ["Ga", 0.5, 0.3333, 0.4092], ["Ga", 0.6667, 0.6667, 0.4092], ["Ga", 0.8333, 1.0, 0.4092], ["Ga", 0.6667, 0.1667, 0.4092], ["Ga", 0.8333, 0.5, 0.4092], ["Ga", 0.0, 0.8333, 0.4092], ["Ga", 1.0, 0.3333, 0.4092], ["N", 0.0, 0.5, 0.3962], ["N", 0.1667, 0.8333, 0.3962], ["N", 0.0, 0.0, 0.3962], ["N", 0.1667, 0.3333, 0.3962], ["N", 0.3333, 0.6667, 0.3962], ["N", 0.3333, 0.1667, 0.3962], ["N", 0.5, 0.5, 0.3962], ["N", 0.6667, 0.8333, 0.3962], ["N", 0.5, 0.0, 0.3962], ["N", 0.6667, 0.3333, 0.3962], ["N", 0.8333, 0.6667, 0.3962], ["N", 0.8333, 0.1667, 0.3962], ["Ga", 0.0, 0.5, 0.3567], ["Ga", 0.1667, 0.8333, 0.3567], ["Ga", 0.0, 0.0, 0.3567], ["Ga", 0.1667, 0.3333, 0.3567], ["Ga", 0.3333, 0.6667, 0.3567], ["Ga", 0.3333, 0.1667, 0.3567], ["Ga", 0.5, 0.5, 0.3567], ["Ga", 0.6667, 0.8333, 0.3567], ["Ga", 0.5, 0.0, 0.3567], ["Ga", 0.6667, 0.3333, 0.3567], ["Ga", 0.8333, 0.6667, 0.3567], ["Ga", 0.8333, 0.1667, 0.3567], ["N", 0.1667, 0.6667, 0.3438], ["N", 0.3333, 1.0, 0.3438], ["N", 0.1667, 0.1667, 0.3438], ["N", 0.3333, 0.5, 0.3438], ["N", 0.5, 0.8333, 0.3438], ["N", 0.5, 0.3333, 0.3438], ["N", 0.6667, 0.6667, 0.3438], ["N", 0.8333, 1.0, 0.3438], ["N", 0.6667, 0.1667, 0.3438], ["N", 0.8333, 0.5, 0.3438], ["N", 0.0, 0.8333, 0.3438], ["N", 1.0, 0.3333, 0.3438], ["H", 0.3333, 1.0, 0.3232], ["H", 0.1667, 0.1667, 0.3232], ["H", 0.3333, 0.5, 0.3232], ["H", 0.5, 0.8333, 0.3232], ["H", 0.6667, 0.6667, 0.3232], ["H", 0.6667, 0.1667, 0.3232], ["H", 0.8333, 0.5, 0.3232], ["H", 0.0, 0.8333, 0.3232], ["H", 1.0, 0.3333, 0.3232], ["Ga", 0.0013, 0.5021, 0.0007], ["Ga", 0.1647, 0.8272, 0.9972], ["Ga", 0.0006, 0.9945, 0.9985], ["Ga", 0.1656, 0.3343, 0.0087], ["Ga", 0.3369, 0.6638, 0.9983], ["Ga", 0.3313, 0.1634, 0.0085], ["Ga", 0.4999, 0.4981, 0.0108], ["Ga", 0.6662, 0.8269, 0.9985], ["Ga", 0.5072, 0.0003, 0.9975], ["Ga", 0.662, 0.3336, 0.9971], ["Ga", 0.835, 0.6614, 0.9993], ["Ga", 0.8354, 0.1654, 0.9976], ["N", 0.1724, 0.668, 0.0128], ["N", 0.3344, 0.9974, 0.0116], ["N", 0.165, 0.1658, 0.0141], ["N", 0.333, 0.4982, 0.0156], ["N", 0.5015, 0.8319, 0.012], ["N", 0.4977, 0.3294, 0.0151], ["N", 0.6684, 0.6634, 0.0141], ["N", 0.8342, 0.9968, 0.0116], ["N", 0.6696, 0.1694, 0.0114], ["N", 0.8297, 0.4944, 0.013], ["N", 0.0013, 0.8296, 0.0125], ["N", 0.9984, 0.3318, 0.0136], ["Ga", 0.1675, 0.6673, 0.0519], ["Ga", 0.3335, 0.9954, 0.0525], ["Ga", 0.1642, 0.1644, 0.0545], ["Ga", 0.3326, 0.5022, 0.0552], ["Ga", 0.5006, 0.8334, 0.0515], ["Ga", 0.5023, 0.3321, 0.0549], ["Ga", 0.6712, 0.6707, 0.0536], ["Ga", 0.8333, 0.0, 0.0514], ["Ga", 0.6672, 0.1671, 0.0511], ["Ga", 0.8325, 0.4994, 0.052], ["Ga", 0.0007, 0.8325, 0.0518], ["Ga", 0.9961, 0.3329, 0.0533], ["N", 0.0, 0.5, 0.0654], ["N", 0.1667, 0.8333, 0.0654], ["N", 0.0, 0.0, 0.0654], ["N", 0.1667, 0.3333, 0.0654], ["N", 0.3333, 0.6667, 0.0654], ["N", 0.3333, 0.1667, 0.0654], ["N", 0.5, 0.5, 0.0654], ["N", 0.6667, 0.8333, 0.0654], ["N", 0.5, 0.0, 0.0654], ["N", 0.6667, 0.3333, 0.0654], ["N", 0.8333, 0.6667, 0.0654], ["N", 0.8333, 0.1667, 0.0654], ["Ga", 0.0, 0.5, 0.1049], ["Ga", 0.1667, 0.8333, 0.1049], ["Ga", 0.0, 0.0, 0.1049], ["Ga", 0.1667, 0.3333, 0.1049], ["Ga", 0.3333, 0.6667, 0.1049], ["Ga", 0.3333, 0.1667, 0.1049], ["Ga", 0.5, 0.5, 0.1049], ["Ga", 0.6667, 0.8333, 0.1049], ["Ga", 0.5, 0.0, 0.1049], ["Ga", 0.6667, 0.3333, 0.1049], ["Ga", 0.8333, 0.6667, 0.1049], ["Ga", 0.8333, 0.1667, 0.1049], ["N", 0.1667, 0.6667, 0.1178], ["N", 0.3333, 1.0, 0.1178], ["N", 0.1667, 0.1667, 0.1178], ["N", 0.3333, 0.5, 0.1178], ["N", 0.5, 0.8333, 0.1178], ["N", 0.5, 0.3333, 0.1178], ["N", 0.6667, 0.6667, 0.1178], ["N", 0.8333, 1.0, 0.1178], ["N", 0.6667, 0.1667, 0.1178], ["N", 0.8333, 0.5, 0.1178], ["N", 0.0, 0.8333, 0.1178], ["N", 1.0, 0.3333, 0.1178], ["Ga", 0.1667, 0.6667, 0.1573], ["Ga", 0.3333, 1.0, 0.1573], ["Ga", 0.1667, 0.1667, 0.1573], ["Ga", 0.3333, 0.5, 0.1573], ["Ga", 0.5, 0.8333, 0.1573], ["Ga", 0.5, 0.3333, 0.1573], ["Ga", 0.6667, 0.6667, 0.1573], ["Ga", 0.8333, 1.0, 0.1573], ["Ga", 0.6667, 0.1667, 0.1573], ["Ga", 0.8333, 0.5, 0.1573], ["Ga", 0.0, 0.8333, 0.1573], ["Ga", 1.0, 0.3333, 0.1573], ["N", 0.0, 0.5, 0.1702], ["N", 0.1667, 0.8333, 0.1702], ["N", 0.0, 0.0, 0.1702], ["N", 0.1667, 0.3333, 0.1702], ["N", 0.3333, 0.6667, 0.1702], ["N", 0.3333, 0.1667, 0.1702], ["N", 0.5, 0.5, 0.1702], ["N", 0.6667, 0.8333, 0.1702], ["N", 0.5, 0.0, 0.1702], ["N", 0.6667, 0.3333, 0.1702], ["N", 0.8333, 0.6667, 0.1702], ["N", 0.8333, 0.1667, 0.1702], ["Ga", 0.0, 0.5, 0.2097], ["Ga", 0.1667, 0.8333, 0.2097], ["Ga", 0.0, 0.0, 0.2097], ["Ga", 0.1667, 0.3333, 0.2097], ["Ga", 0.3333, 0.6667, 0.2097], ["Ga", 0.3333, 0.1667, 0.2097], ["Ga", 0.5, 0.5, 0.2097], ["Ga", 0.6667, 0.8333, 0.2097], ["Ga", 0.5, 0.0, 0.2097], ["Ga", 0.6667, 0.3333, 0.2097], ["Ga", 0.8333, 0.6667, 0.2097], ["Ga", 0.8333, 0.1667, 0.2097], ["N", 0.1667, 0.6667, 0.2227], ["N", 0.3333, 1.0, 0.2227], ["N", 0.1667, 0.1667, 0.2227], ["N", 0.3333, 0.5, 0.2227], ["N", 0.5, 0.8333, 0.2227], ["N", 0.5, 0.3333, 0.2227], ["N", 0.6667, 0.6667, 0.2227], ["N", 0.8333, 1.0, 0.2227], ["N", 0.6667, 0.1667, 0.2227], ["N", 0.8333, 0.5, 0.2227], ["N", 0.0, 0.8333, 0.2227], ["N", 1.0, 0.3333, 0.2227], ["H", 0.3333, 1.0, 0.2433], ["H", 0.1667, 0.1667, 0.2433], ["H", 0.3333, 0.5, 0.2433], ["H", 0.5, 0.8333, 0.2433], ["H", 0.6667, 0.6667, 0.2433], ["H", 0.6667, 0.1667, 0.2433], ["H", 0.8333, 0.5, 0.2433], ["H", 0.0, 0.8333, 0.2433], ["H", 1.0, 0.3333, 0.2433], ["O", 0.7312, 0.7361, 0.7635], ["Pr", 0.9628, 0.9285, 0.7614], ["Pr", 0.1796, 0.6106, 0.9345], ["O", 0.0093, 0.5093, 0.9648], ["Pr", 0.5828, 0.3111, 0.8186], ["O", 0.6801, 0.331, 0.606], ["O", 0.6142, 0.3469, 0.9625], ["O", 0.0789, 0.3722, 0.7071], ["O", 0.6942, 0.0948, 0.7157], ["Pr", 0.5792, 0.5624, 0.9442], ["O", 0.2523, 0.6281, 0.741], ["O", 0.9234, 0.1374, 0.7531], ["O", 0.6554, 0.8348, 0.6051], ["O", 0.8693, 0.3895, 0.7462], ["Pr", 0.7953, 0.5421, 0.8787], ["Pr", 0.955, 0.8151, 0.9321], ["O", 0.2836, 0.5002, 0.6535], ["Pr", 0.51, 0.9452, 0.6916], ["O", 0.2979, 0.2399, 0.7067], ["O", 0.3545, 0.6691, 0.8541], ["O", 0.9187, 0.4598, 0.6611], ["Pr", 0.7272, 0.7094, 0.6991], ["O", 0.7847, 0.5363, 0.7044], ["Pr", 0.0057, 0.5505, 0.7033], ["Sr", 0.029, 0.6465, 0.8046], ["O", 0.1152, 0.4804, 0.8022], ["O", 0.2832, 0.198, 0.9198], ["O", 0.6373, 0.9532, 0.8889], ["O", 0.5198, 0.1334, 0.666], ["Pr", 0.7589, 0.5212, 0.7548], ["O", 0.0281, 0.1731, 0.6577], ["Pr", 0.3702, 0.2551, 0.7563], ["O", 0.1917, 0.0129, 0.6497], ["O", 0.6583, 0.787, 0.9628], ["O", 0.7351, 0.6731, 0.9088], ["Sr", 0.8226, 0.3544, 0.9366], ["Pr", 0.3229, 0.4638, 0.6969], ["O", 0.3413, 0.1461, 0.6019], ["O", 0.0113, 0.6606, 0.9078], ["O", 0.1766, 0.7893, 0.7017], ["O", 0.062, 0.3916, 0.9174], ["Pr", 0.6995, 0.1431, 0.7589], ["Pr", 0.3448, 0.0418, 0.9394], ["O", 0.4111, 0.1814, 0.8558], ["Pr", 0.3473, 0.3154, 0.88], ["O", 0.0092, 0.7236, 0.7573], ["Pr", 0.2989, 0.2728, 0.6325], ["Pr", 0.2042, 0.0539, 0.8221], ["O", 0.5133, 0.0097, 0.9609], ["O", 0.5363, 0.4803, 0.7316], ["O", 0.4243, 0.9391, 0.6028], ["Pr", 0.4773, 0.6585, 0.7543], ["Pr", 0.045, 0.3792, 0.6343], ["O", 0.0098, 0.5284, 0.6054], ["Pr", 0.2609, 0.8457, 0.7481], ["Pr", 0.5463, 0.0928, 0.8749], ["O", 0.8185, 0.6556, 0.9631], ["Pr", 0.5494, 0.3113, 0.6949], ["O", 0.1518, 0.209, 0.8512], ["Pr", 0.8045, 0.5341, 0.6308], ["Pr", 0.9142, 0.1349, 0.7], ["O", 0.8607, 0.1757, 0.9611], ["Pr", 0.0721, 0.2033, 0.9337], ["Pr", 0.7254, 0.7099, 0.8135], ["O", 0.9635, 0.9014, 0.8099], ["O", 0.4354, 0.5249, 0.9081], ["Sr", 0.6894, 0.9715, 0.9357], ["O", 0.2668, 0.8682, 0.8287], ["O", 0.2994, 0.4185, 0.7681], ["O", 0.0561, 0.0197, 0.9637], ["O", 0.5032, 0.492, 0.6062], ["O", 0.1863, 0.3417, 0.6033], ["O", 0.7494, 0.7266, 0.6536], ["Pr", 0.2903, 0.4533, 0.8169], ["O", 0.4976, 0.4392, 0.6668], ["O", 0.8996, 0.7178, 0.6031], ["Pr", 0.487, 0.8645, 0.8175], ["O", 0.845, 0.163, 0.6073], ["O", 0.9772, 0.6484, 0.8508], ["O", 0.4957, 0.8959, 0.7701], ["O", 0.4869, 0.6555, 0.8014], ["Pr", 0.1809, 0.0002, 0.6946], ["Pr", 0.1918, 0.7394, 0.869], ["O", 0.339, 0.6059, 0.9644], ["O", 0.2053, 0.0272, 0.7712], ["O", 0.6921, 0.3085, 0.8937], ["O", 0.6857, 0.856, 0.8398], ["O", 0.0467, 0.0121, 0.6018], ["O", 0.9419, 0.933, 0.7101], ["O", 0.3348, 0.9248, 0.9013], ["O", 0.5871, 0.2761, 0.7706], ["O", 0.3704, 0.2794, 0.8054], ["O", 0.1767, 0.8329, 0.9602], ["Pr", 0.5585, 0.7099, 0.8776], ["O", 0.3982, 0.0523, 0.7217], ["Pr", 0.0812, 0.395, 0.7574], ["Pr", 0.619, 0.1106, 0.6263], ["Pr", 0.1846, 0.9121, 0.6128], ["O", 0.5967, 0.531, 0.8527], ["O", 0.6897, 0.9914, 0.6604], ["O", 0.6152, 0.1127, 0.8288], ["Sr", 0.8825, 0.0513, 0.8634], ["Pr", 0.867, 0.9688, 0.6315], ["Pr", 0.5223, 0.6519, 0.6363], ["O", 0.7687, 0.5236, 0.8028], ["O", 0.5181, 0.7167, 0.7021], ["O", 0.9252, 0.0128, 0.9105]]}, "structure_after_r2scan": {"lattice_angstrom": [[9.567, 5.524, 0.0], [-9.567, 5.524, 0.0], [0.0, 0.0, 49.53]], "sites_fractional": [["Ga", 0.9938, 0.4947, 0.5696], ["Ga", 0.1648, 0.8311, 0.5561], ["Ga", 0.0046, 0.0061, 0.5656], ["Ga", 0.1662, 0.3321, 0.5688], ["Ga", 0.3355, 0.6663, 0.5602], ["Ga", 0.3356, 0.1718, 0.5654], ["Ga", 0.5066, 0.5045, 0.5693], ["Ga", 0.6701, 0.8336, 0.5679], ["Ga", 0.4844, 0.9888, 0.567], ["Ga", 0.6664, 0.3352, 0.5699], ["Ga", 0.8455, 0.6747, 0.5682], ["Ga", 0.8313, 0.1649, 0.5698], ["N", 0.1647, 0.662, 0.5534], ["N", 0.3304, 0.0014, 0.5513], ["N", 0.1701, 0.1721, 0.5527], ["N", 0.336, 0.4998, 0.5542], ["N", 0.5016, 0.8331, 0.5531], ["N", 0.504, 0.3381, 0.5542], ["N", 0.6735, 0.6686, 0.5547], ["N", 0.8343, 0.0018, 0.554], ["N", 0.6593, 0.1614, 0.5562], ["N", 0.8332, 0.5006, 0.5546], ["N", 0.0017, 0.8381, 0.5512], ["N", 0.9984, 0.3319, 0.555], ["Ga", 0.1646, 0.6626, 0.5127], ["Ga", 0.3359, 0.0033, 0.5125], ["Ga", 0.167, 0.1677, 0.5141], ["Ga", 0.3338, 0.4969, 0.5142], ["Ga", 0.5026, 0.8353, 0.5136], ["Ga", 0.5022, 0.3352, 0.515], ["Ga", 0.6675, 0.6665, 0.5153], ["Ga", 0.8332, 0.0011, 0.5149], ["Ga", 0.6668, 0.1672, 0.5159], ["Ga", 0.8325, 0.4996, 0.5153], ["Ga", 0.9966, 0.8338, 0.5125], ["Ga", 0.9994, 0.3322, 0.5155], ["N", 0.0, 0.5, 0.5011], ["N", 0.1667, 0.8333, 0.5011], ["N", 0.0, 0.0, 0.5011], ["N", 0.1667, 0.3333, 0.5011], ["N", 0.3333, 0.6667, 0.5011], ["N", 0.3333, 0.1667, 0.5011], ["N", 0.5, 0.5, 0.5011], ["N", 0.6667, 0.8333, 0.5011], ["N", 0.5, 0.0, 0.5011], ["N", 0.6667, 0.3333, 0.5011], ["N", 0.8333, 0.6667, 0.5011], ["N", 0.8333, 0.1667, 0.5011], ["Ga", 0.0, 0.5, 0.4616], ["Ga", 0.1667, 0.8333, 0.4616], ["Ga", 0.0, 0.0, 0.4616], ["Ga", 0.1667, 0.3333, 0.4616], ["Ga", 0.3333, 0.6667, 0.4616], ["Ga", 0.3333, 0.1667, 0.4616], ["Ga", 0.5, 0.5, 0.4616], ["Ga", 0.6667, 0.8333, 0.4616], ["Ga", 0.5, 0.0, 0.4616], ["Ga", 0.6667, 0.3333, 0.4616], ["Ga", 0.8333, 0.6667, 0.4616], ["Ga", 0.8333, 0.1667, 0.4616], ["N", 0.1667, 0.6667, 0.4487], ["N", 0.3333, 1.0, 0.4487], ["N", 0.1667, 0.1667, 0.4487], ["N", 0.3333, 0.5, 0.4487], ["N", 0.5, 0.8333, 0.4487], ["N", 0.5, 0.3333, 0.4487], ["N", 0.6667, 0.6667, 0.4487], ["N", 0.8333, 1.0, 0.4487], ["N", 0.6667, 0.1667, 0.4487], ["N", 0.8333, 0.5, 0.4487], ["N", 0.0, 0.8333, 0.4487], ["N", 1.0, 0.3333, 0.4487], ["Ga", 0.1667, 0.6667, 0.4092], ["Ga", 0.3333, 1.0, 0.4092], ["Ga", 0.1667, 0.1667, 0.4092], ["Ga", 0.3333, 0.5, 0.4092], ["Ga", 0.5, 0.8333, 0.4092], ["Ga", 0.5, 0.3333, 0.4092], ["Ga", 0.6667, 0.6667, 0.4092], ["Ga", 0.8333, 1.0, 0.4092], ["Ga", 0.6667, 0.1667, 0.4092], ["Ga", 0.8333, 0.5, 0.4092], ["Ga", 0.0, 0.8333, 0.4092], ["Ga", 1.0, 0.3333, 0.4092], ["N", 0.0, 0.5, 0.3962], ["N", 0.1667, 0.8333, 0.3962], ["N", 0.0, 0.0, 0.3962], ["N", 0.1667, 0.3333, 0.3962], ["N", 0.3333, 0.6667, 0.3962], ["N", 0.3333, 0.1667, 0.3962], ["N", 0.5, 0.5, 0.3962], ["N", 0.6667, 0.8333, 0.3962], ["N", 0.5, 0.0, 0.3962], ["N", 0.6667, 0.3333, 0.3962], ["N", 0.8333, 0.6667, 0.3962], ["N", 0.8333, 0.1667, 0.3962], ["Ga", 0.0, 0.5, 0.3567], ["Ga", 0.1667, 0.8333, 0.3567], ["Ga", 0.0, 0.0, 0.3567], ["Ga", 0.1667, 0.3333, 0.3567], ["Ga", 0.3333, 0.6667, 0.3567], ["Ga", 0.3333, 0.1667, 0.3567], ["Ga", 0.5, 0.5, 0.3567], ["Ga", 0.6667, 0.8333, 0.3567], ["Ga", 0.5, 0.0, 0.3567], ["Ga", 0.6667, 0.3333, 0.3567], ["Ga", 0.8333, 0.6667, 0.3567], ["Ga", 0.8333, 0.1667, 0.3567], ["N", 0.1667, 0.6667, 0.3438], ["N", 0.3333, 1.0, 0.3438], ["N", 0.1667, 0.1667, 0.3438], ["N", 0.3333, 0.5, 0.3438], ["N", 0.5, 0.8333, 0.3438], ["N", 0.5, 0.3333, 0.3438], ["N", 0.6667, 0.6667, 0.3438], ["N", 0.8333, 1.0, 0.3438], ["N", 0.6667, 0.1667, 0.3438], ["N", 0.8333, 0.5, 0.3438], ["N", 0.0, 0.8333, 0.3438], ["N", 1.0, 0.3333, 0.3438], ["H", 0.3333, 1.0, 0.3232], ["H", 0.1667, 0.1667, 0.3232], ["H", 0.3333, 0.5, 0.3232], ["H", 0.5, 0.8333, 0.3232], ["H", 0.6667, 0.6667, 0.3232], ["H", 0.6667, 0.1667, 0.3232], ["H", 0.8333, 0.5, 0.3232], ["H", 0.0, 0.8333, 0.3232], ["H", 1.0, 0.3333, 0.3232], ["Ga", 0.9977, 0.5041, 0.9991], ["Ga", 0.1677, 0.8328, 0.9964], ["Ga", 0.0025, 0.0013, 0.9976], ["Ga", 0.1779, 0.3591, 0.0017], ["Ga", 0.3331, 0.6606, 0.9985], ["Ga", 0.3309, 0.1687, 0.0068], ["Ga", 0.506, 0.5032, 0.01], ["Ga", 0.6594, 0.8221, 0.9983], ["Ga", 0.5114, 0.0066, 0.9963], ["Ga", 0.6653, 0.3402, 0.9969], ["Ga", 0.8394, 0.6701, 0.9989], ["Ga", 0.8405, 0.1678, 0.9971], ["N", 0.1689, 0.6696, 0.0121], ["N", 0.3374, 0.0033, 0.011], ["N", 0.1678, 0.1798, 0.0118], ["N", 0.3433, 0.5066, 0.0167], ["N", 0.4971, 0.8337, 0.0115], ["N", 0.4997, 0.3323, 0.0147], ["N", 0.6732, 0.6682, 0.0146], ["N", 0.8309, 0.9947, 0.0111], ["N", 0.6742, 0.1748, 0.011], ["N", 0.8305, 0.5012, 0.013], ["N", 0.0069, 0.8383, 0.0123], ["N", 0.0034, 0.338, 0.0123], ["Ga", 0.1666, 0.6673, 0.0513], ["Ga", 0.3339, 0.9967, 0.0518], ["Ga", 0.164, 0.1676, 0.0526], ["Ga", 0.3324, 0.501, 0.055], ["Ga", 0.4993, 0.8333, 0.0511], ["Ga", 0.502, 0.3324, 0.0544], ["Ga", 0.6712, 0.6707, 0.0536], ["Ga", 0.8326, 0.9993, 0.0509], ["Ga", 0.6682, 0.168, 0.0507], ["Ga", 0.8329, 0.5003, 0.0517], ["Ga", 0.0014, 0.8336, 0.0514], ["Ga", 0.9987, 0.3337, 0.052], ["N", 0.0, 0.5, 0.0654], ["N", 0.1667, 0.8333, 0.0654], ["N", 0.0, 0.0, 0.0654], ["N", 0.1667, 0.3333, 0.0654], ["N", 0.3333, 0.6667, 0.0654], ["N", 0.3333, 0.1667, 0.0654], ["N", 0.5, 0.5, 0.0654], ["N", 0.6667, 0.8333, 0.0654], ["N", 0.5, 0.0, 0.0654], ["N", 0.6667, 0.3333, 0.0654], ["N", 0.8333, 0.6667, 0.0654], ["N", 0.8333, 0.1667, 0.0654], ["Ga", 0.0, 0.5, 0.1049], ["Ga", 0.1667, 0.8333, 0.1049], ["Ga", 0.0, 0.0, 0.1049], ["Ga", 0.1667, 0.3333, 0.1049], ["Ga", 0.3333, 0.6667, 0.1049], ["Ga", 0.3333, 0.1667, 0.1049], ["Ga", 0.5, 0.5, 0.1049], ["Ga", 0.6667, 0.8333, 0.1049], ["Ga", 0.5, 0.0, 0.1049], ["Ga", 0.6667, 0.3333, 0.1049], ["Ga", 0.8333, 0.6667, 0.1049], ["Ga", 0.8333, 0.1667, 0.1049], ["N", 0.1667, 0.6667, 0.1178], ["N", 0.3333, 1.0, 0.1178], ["N", 0.1667, 0.1667, 0.1178], ["N", 0.3333, 0.5, 0.1178], ["N", 0.5, 0.8333, 0.1178], ["N", 0.5, 0.3333, 0.1178], ["N", 0.6667, 0.6667, 0.1178], ["N", 0.8333, 1.0, 0.1178], ["N", 0.6667, 0.1667, 0.1178], ["N", 0.8333, 0.5, 0.1178], ["N", 0.0, 0.8333, 0.1178], ["N", 1.0, 0.3333, 0.1178], ["Ga", 0.1667, 0.6667, 0.1573], ["Ga", 0.3333, 1.0, 0.1573], ["Ga", 0.1667, 0.1667, 0.1573], ["Ga", 0.3333, 0.5, 0.1573], ["Ga", 0.5, 0.8333, 0.1573], ["Ga", 0.5, 0.3333, 0.1573], ["Ga", 0.6667, 0.6667, 0.1573], ["Ga", 0.8333, 1.0, 0.1573], ["Ga", 0.6667, 0.1667, 0.1573], ["Ga", 0.8333, 0.5, 0.1573], ["Ga", 0.0, 0.8333, 0.1573], ["Ga", 1.0, 0.3333, 0.1573], ["N", 0.0, 0.5, 0.1702], ["N", 0.1667, 0.8333, 0.1702], ["N", 0.0, 0.0, 0.1702], ["N", 0.1667, 0.3333, 0.1702], ["N", 0.3333, 0.6667, 0.1702], ["N", 0.3333, 0.1667, 0.1702], ["N", 0.5, 0.5, 0.1702], ["N", 0.6667, 0.8333, 0.1702], ["N", 0.5, 0.0, 0.1702], ["N", 0.6667, 0.3333, 0.1702], ["N", 0.8333, 0.6667, 0.1702], ["N", 0.8333, 0.1667, 0.1702], ["Ga", 0.0, 0.5, 0.2097], ["Ga", 0.1667, 0.8333, 0.2097], ["Ga", 0.0, 0.0, 0.2097], ["Ga", 0.1667, 0.3333, 0.2097], ["Ga", 0.3333, 0.6667, 0.2097], ["Ga", 0.3333, 0.1667, 0.2097], ["Ga", 0.5, 0.5, 0.2097], ["Ga", 0.6667, 0.8333, 0.2097], ["Ga", 0.5, 0.0, 0.2097], ["Ga", 0.6667, 0.3333, 0.2097], ["Ga", 0.8333, 0.6667, 0.2097], ["Ga", 0.8333, 0.1667, 0.2097], ["N", 0.1667, 0.6667, 0.2227], ["N", 0.3333, 1.0, 0.2227], ["N", 0.1667, 0.1667, 0.2227], ["N", 0.3333, 0.5, 0.2227], ["N", 0.5, 0.8333, 0.2227], ["N", 0.5, 0.3333, 0.2227], ["N", 0.6667, 0.6667, 0.2227], ["N", 0.8333, 1.0, 0.2227], ["N", 0.6667, 0.1667, 0.2227], ["N", 0.8333, 0.5, 0.2227], ["N", 0.0, 0.8333, 0.2227], ["N", 1.0, 0.3333, 0.2227], ["H", 0.3333, 1.0, 0.2433], ["H", 0.1667, 0.1667, 0.2433], ["H", 0.3333, 0.5, 0.2433], ["H", 0.5, 0.8333, 0.2433], ["H", 0.6667, 0.6667, 0.2433], ["H", 0.6667, 0.1667, 0.2433], ["H", 0.8333, 0.5, 0.2433], ["H", 0.0, 0.8333, 0.2433], ["H", 1.0, 0.3333, 0.2433], ["O", 0.7492, 0.7544, 0.7643], ["Pr", 0.975, 0.9518, 0.7636], ["Pr", 0.1486, 0.5896, 0.9342], ["O", 0.9716, 0.5026, 0.9634], ["Pr", 0.6045, 0.3305, 0.8182], ["O", 0.6748, 0.3395, 0.6072], ["O", 0.6178, 0.36, 0.9625], ["O", 0.1064, 0.4013, 0.7083], ["O", 0.7112, 0.1021, 0.7139], ["Pr", 0.5932, 0.5583, 0.9421], ["O", 0.2583, 0.6489, 0.7442], ["O", 0.9336, 0.154, 0.7562], ["O", 0.6604, 0.8332, 0.604], ["O", 0.8904, 0.41, 0.7452], ["Pr", 0.8138, 0.5615, 0.8782], ["Pr", 0.9699, 0.8259, 0.9303], ["O", 0.3018, 0.5012, 0.6537], ["Pr", 0.5073, 0.9494, 0.6929], ["O", 0.3183, 0.2614, 0.7069], ["O", 0.3687, 0.6903, 0.8532], ["O", 0.9742, 0.5212, 0.6622], ["Pr", 0.7486, 0.7284, 0.7012], ["O", 0.8052, 0.5541, 0.7049], ["Pr", 0.0381, 0.5832, 0.7073], ["Sr", 0.0467, 0.6559, 0.8045], ["O", 0.1267, 0.4856, 0.8043], ["O", 0.2933, 0.2048, 0.9211], ["O", 0.6218, 0.9463, 0.8927], ["O", 0.5272, 0.1463, 0.6669], ["Pr", 0.7775, 0.5406, 0.7554], ["O", 0.9665, 0.1786, 0.66], ["Pr", 0.3927, 0.2743, 0.7567], ["O", 0.1967, 0.0563, 0.6525], ["O", 0.6029, 0.7527, 0.9643], ["O", 0.75, 0.6865, 0.9081], ["Sr", 0.7996, 0.3202, 0.9363], ["Pr", 0.3464, 0.4827, 0.6988], ["O", 0.3405, 0.1534, 0.6017], ["O", 0.0356, 0.6814, 0.906], ["O", 0.2333, 0.8292, 0.7025], ["O", 0.0357, 0.3761, 0.9168], ["Pr", 0.7032, 0.1555, 0.7576], ["Pr", 0.3527, 0.0412, 0.9373], ["O", 0.4293, 0.1877, 0.8531], ["Pr", 0.3731, 0.3209, 0.8801], ["O", 0.0267, 0.7441, 0.7559], ["Pr", 0.3471, 0.3154, 0.6326], ["Pr", 0.2314, 0.0752, 0.8207], ["O", 0.532, 0.0257, 0.9598], ["O", 0.5575, 0.5013, 0.7312], ["O", 0.41, 0.938, 0.6016], ["Pr", 0.4898, 0.6751, 0.7555], ["Pr", 0.064, 0.3952, 0.6385], ["O", 0.9987, 0.5046, 0.6058], ["Pr", 0.2832, 0.8746, 0.7509], ["Pr", 0.5706, 0.108, 0.8731], ["O", 0.824, 0.6851, 0.9632], ["Pr", 0.5717, 0.3308, 0.6966], ["O", 0.1889, 0.2421, 0.8496], ["Pr", 0.8255, 0.5413, 0.6323], ["Pr", 0.9392, 0.1618, 0.7058], ["O", 0.8686, 0.167, 0.9609], ["Pr", 0.0774, 0.2006, 0.9315], ["Pr", 0.7417, 0.7268, 0.814], ["O", 0.9769, 0.9428, 0.813], ["O", 0.4464, 0.5287, 0.9064], ["Sr", 0.6999, 0.9564, 0.9364], ["O", 0.2818, 0.8814, 0.8244], ["O", 0.3179, 0.4386, 0.7668], ["O", 0.0485, 0.0201, 0.9623], ["O", 0.5061, 0.5097, 0.6061], ["O", 0.1837, 0.3381, 0.605], ["O", 0.7724, 0.7566, 0.6552], ["Pr", 0.3116, 0.4668, 0.8173], ["O", 0.5284, 0.4608, 0.6662], ["O", 0.9237, 0.7164, 0.6022], ["Pr", 0.5035, 0.8798, 0.8171], ["O", 0.8233, 0.1548, 0.6068], ["O", 0.9924, 0.6786, 0.8494], ["O", 0.5131, 0.9146, 0.7692], ["O", 0.5082, 0.6736, 0.802], ["Pr", 0.2022, 0.0246, 0.697], ["Pr", 0.2122, 0.7671, 0.8669], ["O", 0.2711, 0.5413, 0.9691], ["O", 0.2186, 0.0465, 0.7712], ["O", 0.6963, 0.3263, 0.8922], ["O", 0.6977, 0.8736, 0.8407], ["O", 0.0284, 0.0056, 0.6017], ["O", 0.967, 0.9572, 0.7123], ["O", 0.3471, 0.9563, 0.8966], ["O", 0.6101, 0.3002, 0.7704], ["O", 0.3922, 0.3002, 0.8044], ["O", 0.1825, 0.8368, 0.9593], ["Pr", 0.5676, 0.7234, 0.8771], ["O", 0.4305, 0.0926, 0.7255], ["Pr", 0.0952, 0.4105, 0.7602], ["Pr", 0.6007, 0.1043, 0.6263], ["Pr", 0.1795, 0.9344, 0.6169], ["O", 0.6157, 0.5434, 0.8515], ["O", 0.6146, 0.9332, 0.6534], ["O", 0.633, 0.1283, 0.8269], ["Sr", 0.9254, 0.059, 0.8562], ["Pr", 0.8603, 0.9865, 0.6322], ["Pr", 0.5444, 0.6839, 0.6401], ["O", 0.7905, 0.5454, 0.8029], ["O", 0.5312, 0.7281, 0.7028], ["O", 0.9457, 0.0123, 0.9064]]}, "definitions": "The barrier for holes is the channel's valence edge less the insulator's, and that for electrons is the insulator's conduction edge less the channel's. By our own rule, the glass's valence edge passes over one filled level for every 20 anions, which in oxides usually puts it 0.2 to 0.7 eV under the highest, and with nitrogen can put it further. Its conduction edge passes over up to as many empty levels that are spread over fewer than ten atoms.", "notes_on_the_results": {"caveats": ["Half or more of this design's stacks partly crystallised, so its mean barriers aren't those of a wholly amorphous insulator."]}, "run_times": ["r²SCAN and HSE06 on the channel's crystal in our DFT code (4 atoms): 11 s on 16 vCPUs (Intel Xeon).", "melt, quench and vibrations of the glass with PET-MAD, 6 runs (93 atoms): 1,177 to 1,280 s each on 4 vCPUs (Intel Xeon).", "r²SCAN relaxation of the glass in our DFT code, 6 runs (93 atoms): 318 to 1,012 s each on 16 vCPUs (AMD EPYC, Intel Xeon).", "levels of the glass in our DFT code, once with HSE06 and twice with dielectric-dependent PBE0, 6 runs (93 atoms): 207 to 689 s each on 16 vCPUs (AMD EPYC, Intel Xeon).", "melt and quench of the insulator on the channel with PET-MAD, 10 runs (275 atoms): 645 to 2,006 s each on 16 vCPUs (AMD EPYC, Intel Xeon).", "r²SCAN relaxation of the stack in our DFT code, 10 runs (365 atoms): 609 to 1,443 s each on 16 vCPUs (AMD EPYC, Intel Xeon)."]}